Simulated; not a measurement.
{"series": "the step X–H + H on an anion → bare X + H₂, in a cell of charge +1 (X is the site's own atom), at the dangling bonds in a stack of Al₂O₃ on cation-terminated In₀.₅Ga₀.₅As(001)", "what_changes": "the site", "about": "These values are gathered from the members' own records, and the series may have further members that aren't given here. A pair of members is compared in the methods that have both. The methods disagree on it if two put it in opposite orders, each by more than any stated margin, and it's otherwise too close to tell if one is within that margin. Signs are counted likewise. A percentage is null where the mean size is within the margin. Agreement between methods doesn't show that they're right.", "quantities": [{"quantity": "the barrier from the start, in eV", "methods_and_checks": ["Plane-wave PAW DFT, with waves that fade out about a cutoff of 510 eV and end at 561, the one k-point (¼, ¼, ¼) and 0.01 eV of Gaussian smearing. A learned potential proposed each route, and r²SCAN and HSE06 each relaxed its ends and its elastic band, unless a member's note says otherwise. The other hybrids are single points on HSE06's path, and the other functionals on r²SCAN's. Each member has its own lowest route, so the partner atoms can differ, as well as what the series changes. A route has a start and an end. Each is this route's own local minimum, with the reactants or the products side by side, and their lowest form can lie well under it. A site alone was relaxed once from the clean stack's structure, with no search for lower forms. Against 10 measured activation energies of H₂'s reaction with dangling bonds and of the H's loss, with zero-point terms, HSE06 was 0.35 eV off on average (16% of their size). That missed our marks, but beat predicting no change between like cases. The others' mean misses were: HISS 0.36 eV (17%), r²SCAN 0.39 eV (18%). At the Si and Ge of a channel, its barriers counted from H₂ in the gas were on average 0.33 eV too low (21%), and its energies to free an H atom 0.48 eV too high (18%). Some of the measured barriers count from H₂ dissolved in the oxide, which could move that first error by 0.1 eV (6%) either way. Those are all in Si, SiGe, SiC or SiO₂, and no other material's, passivant's or step's energy was checked. For Al₂O₃ on cation-terminated In₀.₅Ga₀.₅As(001), the HSE06 barrier for holes from In₀.₅Ga₀.₅As into amorphous Al₂O₃, as a mean over its interfaces, is 0.50 eV (19%) under one laboratory's measurement. For Al₂O₃ on cation-terminated In₀.₅Ga₀.₅As(001), the HSE06 barrier for electrons from the valence edge of In₀.₅Ga₀.₅As into amorphous Al₂O₃, as a mean over its interfaces, is 0.08 eV (2%) under the median of 2 laboratories' measurements. On Al₂O₃ on cation-terminated In₀.₅Ga₀.₅As(001): The disorder of so small a cell leaves a built-in field of about 0.5 V/nm in the film, in HSE06, which shifts its levels with depth."], "members": [{"member": "a dangling bond on Ga, backed by two As and one O, at H114, 0.5 Å into the In₀.₅Ga₀.₅As from interface 1, the upper cation-terminated (001) face of In₀.₅Ga₀.₅As under Al₂O₃", "HSE06": 0.78, "HISS": 0.91, "r²SCAN": 0.65}, {"member": "a dangling bond on Ga, backed by two As and one O, at H122, 0.5 Å into the In₀.₅Ga₀.₅As from interface 2, the lower cation-terminated (001) face of In₀.₅Ga₀.₅As under Al₂O₃", "note": "The two paths differ in whether O165–Al213 changes, so some of the functionals' spread may come from that.", "HSE06": 0.91, "HISS": 1.06, "r²SCAN": 0.79}], "agreement": {"margin": 0.05, "all methods": {"on_each_member's_sign": {"agree": 2, "disagree": 0}, "on_each_pair's_order": {"agree": 1, "disagree": 0}}, "HISS against HSE06": {"on_each_member's_sign": {"agree": 2, "disagree": 0}, "on_each_pair's_order": {"agree": 1, "disagree": 0}, "mean_difference": 0.14, "mean_absolute_difference_as_percent_of_the_mean_size": 16.6, "mean_absolute_difference_in_changes_between_members_as_percent_of_their_mean_size": 15.4}, "r²SCAN against HSE06": {"on_each_member's_sign": {"agree": 2, "disagree": 0}, "on_each_pair's_order": {"agree": 1, "disagree": 0}, "mean_difference": -0.125, "mean_absolute_difference_as_percent_of_the_mean_size": 14.8, "mean_absolute_difference_in_changes_between_members_as_percent_of_their_mean_size": 7.7}}}, {"quantity": "the reverse barrier, in eV", "methods_and_checks": ["Plane-wave PAW DFT, with waves that fade out about a cutoff of 510 eV and end at 561, the one k-point (¼, ¼, ¼) and 0.01 eV of Gaussian smearing. A learned potential proposed each route, and r²SCAN and HSE06 each relaxed its ends and its elastic band, unless a member's note says otherwise. The other hybrids are single points on HSE06's path, and the other functionals on r²SCAN's. Each member has its own lowest route, so the partner atoms can differ, as well as what the series changes. A route has a start and an end. Each is this route's own local minimum, with the reactants or the products side by side, and their lowest form can lie well under it. A site alone was relaxed once from the clean stack's structure, with no search for lower forms. Against 10 measured activation energies of H₂'s reaction with dangling bonds and of the H's loss, with zero-point terms, HSE06 was 0.35 eV off on average (16% of their size). That missed our marks, but beat predicting no change between like cases. The others' mean misses were: HISS 0.36 eV (17%), r²SCAN 0.39 eV (18%). At the Si and Ge of a channel, its barriers counted from H₂ in the gas were on average 0.33 eV too low (21%), and its energies to free an H atom 0.48 eV too high (18%). Some of the measured barriers count from H₂ dissolved in the oxide, which could move that first error by 0.1 eV (6%) either way. Those are all in Si, SiGe, SiC or SiO₂, and no other material's, passivant's or step's energy was checked. For Al₂O₃ on cation-terminated In₀.₅Ga₀.₅As(001), the HSE06 barrier for holes from In₀.₅Ga₀.₅As into amorphous Al₂O₃, as a mean over its interfaces, is 0.50 eV (19%) under one laboratory's measurement. For Al₂O₃ on cation-terminated In₀.₅Ga₀.₅As(001), the HSE06 barrier for electrons from the valence edge of In₀.₅Ga₀.₅As into amorphous Al₂O₃, as a mean over its interfaces, is 0.08 eV (2%) under the median of 2 laboratories' measurements. On Al₂O₃ on cation-terminated In₀.₅Ga₀.₅As(001): The disorder of so small a cell leaves a built-in field of about 0.5 V/nm in the film, in HSE06, which shifts its levels with depth."], "members": [{"member": "a dangling bond on Ga, backed by two As and one O, at H114, 0.5 Å into the In₀.₅Ga₀.₅As from interface 1, the upper cation-terminated (001) face of In₀.₅Ga₀.₅As under Al₂O₃", "HSE06": 0.18, "HISS": 0.16, "r²SCAN": 0.21}, {"member": "a dangling bond on Ga, backed by two As and one O, at H122, 0.5 Å into the In₀.₅Ga₀.₅As from interface 2, the lower cation-terminated (001) face of In₀.₅Ga₀.₅As under Al₂O₃", "note": "The two paths differ in whether O165–Al213 changes, so some of the functionals' spread may come from that.", "HSE06": 0.3, "HISS": 0.34, "r²SCAN": 0.28}], "agreement": {"margin": 0.05, "all methods": {"on_each_member's_sign": {"agree": 2, "disagree": 0}, "on_each_pair's_order": {"agree": 1, "disagree": 0}}, "HISS against HSE06": {"on_each_member's_sign": {"agree": 2, "disagree": 0}, "on_each_pair's_order": {"agree": 1, "disagree": 0}, "mean_difference": 0.01, "mean_absolute_difference_as_percent_of_the_mean_size": 12.5, "mean_absolute_difference_in_changes_between_members_as_percent_of_their_mean_size": 50.0}, "r²SCAN against HSE06": {"on_each_member's_sign": {"agree": 2, "disagree": 0}, "on_each_pair's_order": {"agree": 1, "disagree": 0}, "mean_difference": 0.005, "mean_absolute_difference_as_percent_of_the_mean_size": 10.4, "mean_absolute_difference_in_changes_between_members_as_percent_of_their_mean_size": 41.7}}}, {"quantity": "the reaction energy, in eV", "methods_and_checks": ["Plane-wave PAW DFT, with waves that fade out about a cutoff of 510 eV and end at 561, the one k-point (¼, ¼, ¼) and 0.01 eV of Gaussian smearing. A learned potential proposed each route, and r²SCAN and HSE06 each relaxed its ends and its elastic band, unless a member's note says otherwise. The other hybrids are single points on HSE06's path, and the other functionals on r²SCAN's. Each member has its own lowest route, so the partner atoms can differ, as well as what the series changes. A route has a start and an end. Each is this route's own local minimum, with the reactants or the products side by side, and their lowest form can lie well under it. A site alone was relaxed once from the clean stack's structure, with no search for lower forms. Against 10 measured activation energies of H₂'s reaction with dangling bonds and of the H's loss, with zero-point terms, HSE06 was 0.35 eV off on average (16% of their size). That missed our marks, but beat predicting no change between like cases. The others' mean misses were: HISS 0.36 eV (17%), r²SCAN 0.39 eV (18%). At the Si and Ge of a channel, its barriers counted from H₂ in the gas were on average 0.33 eV too low (21%), and its energies to free an H atom 0.48 eV too high (18%). Some of the measured barriers count from H₂ dissolved in the oxide, which could move that first error by 0.1 eV (6%) either way. Those are all in Si, SiGe, SiC or SiO₂, and no other material's, passivant's or step's energy was checked. For Al₂O₃ on cation-terminated In₀.₅Ga₀.₅As(001), the HSE06 barrier for holes from In₀.₅Ga₀.₅As into amorphous Al₂O₃, as a mean over its interfaces, is 0.50 eV (19%) under one laboratory's measurement. For Al₂O₃ on cation-terminated In₀.₅Ga₀.₅As(001), the HSE06 barrier for electrons from the valence edge of In₀.₅Ga₀.₅As into amorphous Al₂O₃, as a mean over its interfaces, is 0.08 eV (2%) under the median of 2 laboratories' measurements. On Al₂O₃ on cation-terminated In₀.₅Ga₀.₅As(001): The disorder of so small a cell leaves a built-in field of about 0.5 V/nm in the film, in HSE06, which shifts its levels with depth."], "members": [{"member": "a dangling bond on Ga, backed by two As and one O, at H114, 0.5 Å into the In₀.₅Ga₀.₅As from interface 1, the upper cation-terminated (001) face of In₀.₅Ga₀.₅As under Al₂O₃", "HSE06": 0.6, "HISS": 0.75, "r²SCAN": 0.44}, {"member": "a dangling bond on Ga, backed by two As and one O, at H122, 0.5 Å into the In₀.₅Ga₀.₅As from interface 2, the lower cation-terminated (001) face of In₀.₅Ga₀.₅As under Al₂O₃", "note": "The two paths differ in whether O165–Al213 changes, so some of the functionals' spread may come from that.", "HSE06": 0.61, "HISS": 0.72, "r²SCAN": 0.51}], "agreement": {"margin": 0.05, "all methods": {"on_each_member's_sign": {"agree": 2, "disagree": 0}, "on_each_pair's_order": {"agree": 0, "disagree": 0, "too_close_to_tell": 1}}, "HISS against HSE06": {"on_each_member's_sign": {"agree": 2, "disagree": 0}, "on_each_pair's_order": {"agree": 0, "disagree": 0, "too_close_to_tell": 1}, "mean_difference": 0.13, "mean_absolute_difference_as_percent_of_the_mean_size": 21.5, "mean_absolute_difference_in_changes_between_members_as_percent_of_their_mean_size": null}, "r²SCAN against HSE06": {"on_each_member's_sign": {"agree": 2, "disagree": 0}, "on_each_pair's_order": {"agree": 0, "disagree": 0, "too_close_to_tell": 1}, "mean_difference": -0.13, "mean_absolute_difference_as_percent_of_the_mean_size": 21.5, "mean_absolute_difference_in_changes_between_members_as_percent_of_their_mean_size": null}}}]}